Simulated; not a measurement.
{"formula": "FeAl2Se3S", "space_group": "P1", "property": "effective masses", "method": {"name": "r²SCAN without spin–orbit coupling or phonons, as the bare bands' conductivity masses, averaged over each edge's carriers at 300 K", "program": "The DFT code and BoltzTraP2 26.3.1"}, "notes": ["A carrier's mass is the harmonic mean over directions.", "The distance to the next band is the least at one k-point, among the states within 0.1 eV of the edge.", "The moments are held in their order, which a real crystal may have lost at 300 K. Another order, even of nearly the same energy, can halve or double a heavy mass.", "Values are capped at 50 mₑ. A heavier mass is only rough, and the interpolation's noise can make it far too light.", "The remaining notes are on the crystal's structure and ground state.", "r²SCAN can choose the wrong magnetic order, or give one to a crystal that really has none."], "caution": "Some of these results are doubtful; see the notes after them.", "structure": {"cell": {"a": 5.559, "b": 5.622, "c": 6.581, "alpha": 115.2, "beta": 114.11, "gamma": 90.72}, "sites": [["Fe", "1a", 0, 0, 0], ["Al", "1a", 0.5156, 0.5148, 0.0051], ["Al", "1a", 0.7574, 0.269, 0.5118], ["Se", "1a", 0.1368, 0.1341, 0.7443], ["Se", "1a", 0.3894, 0.882, 0.2686], ["Se", "1a", 0.8932, 0.4051, 0.2689], ["S", "1a", 0.6382, 0.6209, 0.7582]], "relaxed_in": "r²SCAN", "starting_structure": "a calculated one from the Open Quantum Materials Database"}, "values": {"electron_mass_mₑ": 6.1, "electron_masses_by_direction_mₑ": {"at 24° from c": 3.0, "at 2° from b": 6.8, "normal to the bc plane": "over 50"}, "electron_density_of_states_mass_mₑ": 6.3, "effective_density_of_conduction_states_at_300_K_per_cm3": 4e+20, "distance_to_the_next_conduction_band_of_its_spin_eV": 0.26, "hole_mass_mₑ": 9.1, "hole_masses_by_direction_mₑ": {"along b": 3.4, "at 18° from [10−1]": 42, "at 22° from the normal to the bc plane": "over 50"}, "hole_density_of_states_mass_mₑ": 11, "effective_density_of_valence_states_at_300_K_per_cm3": 9.7e+20, "distance_to_the_next_valence_band_of_its_spin_eV": 0.86}, "ground_state": {"method": "r²SCAN", "program": "dft", "energy_above_hull_meV_per_atom": 18, "magnetic_order": "antiferromagnetic"}, "notes_on_the_results": {"notes": ["Electrons: 2.98 mₑ at 24° from c, 6.82 at 2° from b and 150 normal to the bc plane, with a harmonic mean of 6.14. Their density-of-states mass, with all bands and valleys, is 6.30 mₑ. At the edge's own wavevector, the next band of its spin lies 0.49 eV higher. Among the states within 0.1 eV of the edge, that vertical distance falls to about 0.26 eV.", "Holes: 3.43 mₑ along b, 42.1 at 18° from [10−1] and 71 at 22° from the normal to the bc plane, with a harmonic mean of 9.12. Their density-of-states mass, with all bands and valleys, is 11.4 mₑ. At the edge's own wavevector, the next band of its spin lies 1.07 eV lower. Among the states within 0.1 eV of the edge, that vertical distance falls to about 0.86 eV.", "The gap of these bands, 0.79 eV, is well under HSE06's, 2.91, but HSE06 can overstate the gaps of such compounds, so either may be the nearer.", "The magnetic cell is twice as large as the crystal's primitive cell. That folds the bands, so the next band can be the same one, brought from another wavevector.", "The remaining notes are on the crystal's structure and ground state.", "Without a U, the gap in r²SCAN of a compound with moments on an open d shell can be several times too narrow."], "on_the_method": {"known_error": "We have no test on magnets or on bands as narrow as its electrons' and holes', whose masses depend strongly on the functional, and whose real carriers often hop as small polarons."}}, "run_times": {"this_property": ["r²SCAN single point with band energies, 5 runs (14 atoms, 144 k-points, spin-polarised): from 44 s (bands at 1 k-point) to 2.1 min (bands at 320 k-points) on 16 vCPUs (AMD EPYC), summing to 7.0 min.", "BoltzTraP2, band interpolation and Boltzmann transport (14 atoms, 6 bands, 349 irreducible k-points): 5 s on 4 vCPUs (AMD EPYC).", "Together these used 1.9 vCPU-hours."]}}